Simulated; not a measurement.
{"formula": "Cs4Mn2PdF12", "space_group": "I4_1/amd", "property": "effective masses", "method": {"name": "r²SCAN+U without spin–orbit coupling or phonons, as the bare bands' conductivity masses, averaged over each edge's carriers at 300 K", "program": "The DFT code and BoltzTraP2 26.3.1"}, "notes": ["A carrier's mass is the harmonic mean over directions.", "The distance to the next band is the least at one k-point, among the states within 0.1 eV of the edge.", "The moments are held in their order, which a real crystal may have lost at 300 K. Another order, even of nearly the same energy, can halve or double a heavy mass.", "Values are capped at 50 mₑ. A heavier mass is only rough, and the interpolation's noise can make it far too light.", "The calculated cell is nearly 4 copies of a smaller one. That folds the bands, so the next band can be the same one, brought from another wavevector.", "These masses can depend strongly on the U, and with the same U two codes differed by a quarter in one of our tests. Real carriers in such a crystal may hop as small polarons, which are left out.", "The remaining notes are on the crystal's structure and ground state.", "In our tests on five chlorides and bromides, the gap in r²SCAN with a U was up to 1.5 eV too narrow. We have tested no fluoride, whose gap may be several eV too narrow.", "r²SCAN+U can choose the wrong magnetic order, or give one to a crystal that really has none."], "caution": "Some of these results are doubtful; see the notes after them.", "values": {"electron_mass_mₑ": 2.0, "electron_masses_by_direction_mₑ": {"in the ab plane": 1.3, "along c": "over 50"}, "electron_density_of_states_mass_mₑ": 4.9, "effective_density_of_conduction_states_at_300_K_per_cm3": 2.7e+20, "distance_to_the_next_conduction_band_of_its_spin_eV": 0.14, "hole_mass_mₑ": 45, "hole_masses_by_direction_mₑ": {"in the ab plane": 42, "along c": "over 50"}, "hole_density_of_states_mass_mₑ": 18, "effective_density_of_valence_states_at_300_K_per_cm3": 2e+21, "distance_to_the_next_valence_band_of_its_spin_eV": 0.0}, "structure": {"origin_choice": 2, "cell": {"a": 8.566, "c": 19.198}, "sites": [["Cs", "16f", 0.2581, 0, 0], ["Mn", "8e", 0, 0.25, 0.1231], ["Pd", "4a", 0, 0.75, 0.125], ["F", "8e", 0, 0.25, 0.0269], ["F", "8e", 0, 0.25, 0.2193], ["F", "16h", 0, 0.016, 0.8756], ["F", "16h", 0, 0.0368, 0.6269]], "relaxed_in": "r²SCAN+U (U = 1.7 eV on Mn)", "starting_structure": "a measured one from the Crystallography Open Database"}, "ground_state": {"method": "r²SCAN+U", "program": "dft", "energy_above_hull_meV_per_atom": 25, "magnetic_order": "antiferromagnetic"}, "notes_on_the_results": {"notes": ["Electrons: 1.31 mₑ in the ab plane and over 990 along c, with a harmonic mean of 1.96. Their density-of-states mass, with all bands and valleys, is 4.87 mₑ. At the edge's own wavevector, the next band of its spin lies 0.37 eV higher. Among the states within 0.1 eV of the edge, that vertical distance falls to about 0.14 eV.", "Holes: 42.3 mₑ in the ab plane and 50 along c, with a harmonic mean of 44.7. Their density-of-states mass, with all bands and valleys, is 18.3 mₑ. At the edge's own wavevector, the next band of its spin lies 0.08 eV lower. Among the states within 0.1 eV of the edge, that vertical distance falls to zero.", "The gap of these bands, 1.76 eV, is well under HSE06's, 3.57, but HSE06 can overstate the gaps of such compounds, so either may be the nearer."], "on_the_method": {"known_error": "We have no test on magnets or on bands as narrow as its holes', whose masses depend strongly on the functional and the U, and whose real carriers often hop as small polarons."}}, "run_times": {"this_property": ["r²SCAN+U single point with band energies, 9 runs (38 atoms, 75 k-points, spin-polarised): from 46 s (bands at 2 k-points) to 6.6 min (bands at 160 k-points) on 16 vCPUs (AMD EPYC), summing to 38 min.", "BoltzTraP2, band interpolation and Boltzmann transport (38 atoms, 20 bands, 367 irreducible k-points): 9 s on 4 vCPUs (AMD EPYC).", "Together these used 10 vCPU-hours."]}}